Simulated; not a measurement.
{"material": "amorphous SiO₂/largely crystalline HfO₂ with an oxide layer of 75% V and 25% Ca", "family": "dipole layers between amorphous silica and largely crystalline hafnia", "design": {"dopant": "Ca", "codopant": "V", "share": 75}, "added_cations_1e14_per_cm2": {"Ca": 1.81, "V": 5.44}, "method": "Learned potentials made this structure. NEP89 quenched the two films, and PET-MAD relaxed them, and then, with every mass set to 25 u, melted the middle of the stack at 5000 K, held it at 3200 K for 4.5 ps, cooled it to 1400 K in 9 ps and then to 100 K, and relaxed it. r²SCAN at 500 eV (PAW, Γ point, dipole correction) then relaxed it for up to 12 steps, towards 0.12 eV/Å. Atoms tagged 0 stayed where the potentials put them, and those tagged 2 moved as one body. The undoped stacks' and crystalline oxides' values were calculated beforehand in the DFT code, with the same PAW files. A threshold shift is the vacuum step of a blank, which is the same stack with a layer of HfO₂, less this stack's.", "check_against_measurements": "This method missed its check: for six elements, differences between mean shifts were 0.32 V off, where 0.25 was allowed and predicting no change gives 0.44. That supports a large change's direction, and not its size. The other quantities are unchecked. No measured shift was compared for Ca. No measured shift was compared for V.", "limits": "There is no silicon channel, gate metal or fixed charge, and the layer was put at the interface by hand. The potentials have no explicit long-range electrostatics. PET-MAD's energies favour large dipoles more than r²SCAN's do, so it probably exaggerates differences between layers. The slab's free faces can set its gap. The melt's height is fixed by an assumed volume for each oxide, which the added thickness mostly repeats.", "note": "This is one small glass. Its step scatters from glass to glass by 0.6 to 1.2 V, depending on the layer, so only the mean of many is a prediction. A state's shares are as the DFT code divides it among the atoms, and another division would give other shares.", "zero_of_the_shifts": "The blank only adds HfO₂ to HfO₂, which should shift nothing, yet its vacuum step lies 0.26 ± 0.05 V from that of the stack with no layer, for an unknown cause. So the zero of these shifts is unsure by about that much, and those from the blank were mostly more negative than the measured ones.", "threshold_shift_of_all_cells_V": {"mean": -0.392, "standard_error": 0.072, "cells": 125, "mean_from_the_stack_with_no_layer": -0.116}, "r2SCAN": {"vacuum_step_hafnia_less_silica_eV": -1.029, "slab_gap_eV": 1.852, "highest_filled_state_shares": {"O": 0.94, "Si": 0.0, "Hf": 0.04, "Ca": 0.01, "V": 0.01}, "lowest_empty_state_shares": {"O": 0.23, "Si": 0.0, "Hf": 0.03, "Ca": 0.0, "V": 0.74}, "threshold_shift_V": 0.022, "largest_force_left_eV_per_angstrom": 0.105, "dopants": {"Ca": {"effective_coordination_number": 5.26, "oxygen_bond_angstrom": 2.379, "share_of_its_oxygens_on_Si": 0.17, "share_of_its_oxygens_on_Hf": 0.83}, "V": {"effective_coordination_number": 3.86, "oxygen_bond_angstrom": 1.729, "share_of_its_oxygens_on_Si": 0.15, "share_of_its_oxygens_on_Hf": 0.69}}, "Si_O_Si_bridges": 45, "oxygens_on_one_Si": 6, "O_O_bonds": 0}, "structure_from_the_learned_potentials": {"cell_angstrom": [10.5, 10.5, 30.0], "elements": "O Si O Si O O O O O O Si O Si O O O O Si O Si O O O Si O O Si O O O O Si Si Si O O Si O Si O O O O O O O Si Si Si O Si O Si Si O Si O O O O Si O Si Si O O O O O O Si O O Hf O O Hf Hf Hf Hf O Hf O O Hf O Hf Hf Hf Hf O Hf O O O Hf O O Hf Hf O O O O O O O O O O O Hf Hf O O O O O Hf O Hf Hf O Hf Hf O O O Hf O O O O O O O Hf O O O O O O O O Ca O V O O Ca V V V O O O V O O O O O V O O O O O", "tags": "0111001110100100101001000110011000001110001100011101000001111011111110112112122221121222211112211221122221221212112122212112111222211211111212111111111111111111111111111", "positions_angstrom": [[3.092, 1.121, 7.789], [0.971, 0.568, 13.077], [5.346, 5.829, 9.969], [6.98, 8.822, 11.397], [2.183, 6.984, 5.997], [3.866, 6.94, 8.038], [1.866, 2.332, 9.666], [8.392, 9.146, 12.075], [1.85, 9.91, 12.392], [9.058, 6.115, 8.707], [2.753, 9.856, 11.025], [5.565, 9.463, 7.63], [1.804, 0.98, 8.754], [10.478, 6.408, 10.884], [3.583, 2.873, 5.975], [0.832, 9.074, 6.636], [8.027, 3.092, 13.273], [8.568, 6.41, 7.196], [1.846, 10.181, 9.724], [7.041, 9.083, 8.192], [3.903, 4.361, 8.272], [9.891, 0.431, 13.051], [1.005, 6.893, 8.309], [4.42, 4.039, 6.757], [9.868, 6.897, 6.307], [6.706, 7.265, 11.704], [5.238, 0.839, 11.938], [9.535, 0.22, 5.628], [8.294, 2.97, 8.257], [9.914, 2.207, 10.438], [3.245, 8.331, 11.012], [8.001, 0.454, 6.161], [0.483, 0.132, 6.363], [3.167, 1.306, 6.184], [6.786, 10.088, 5.423], [8.024, 4.979, 6.574], [3.043, 6.834, 11.583], [8.019, 3.889, 10.656], [9.101, 3.367, 9.597], [7.524, 7.674, 7.438], [7.779, 2.079, 5.982], [0.487, 0.898, 7.809], [7.038, 9.011, 9.79], [6.225, 4.643, 12.227], [7.997, 10.326, 7.69], [5.934, 3.531, 6.964], [3.774, 6.914, 6.394], [7.178, 3.337, 11.974], [0.877, 2.792, 10.847], [1.474, 1.887, 12.179], [7.532, 3.424, 6.906], [4.37, 6.401, 12.35], [3.947, 5.738, 9.145], [5.308, 9.598, 6.033], [4.627, 8.132, 5.682], [0.841, 7.464, 6.785], [4.285, 0.281, 5.616], [3.957, 0.453, 10.972], [5.959, 9.894, 12.084], [1.449, 0.985, 14.552], [8.964, 9.657, 13.483], [4.343, 5.45, 5.93], [0.03, 5.972, 9.313], [5.72, 5.998, 11.556], [10.48, 4.299, 9.277], [1.86, 6.533, 12.634], [0.961, 4.178, 11.651], [2.768, 5.907, 10.247], [4.717, 4.287, 17.629], [1.712, 0.873, 5.551], [0.543, 5.641, 12.23], [6.269, 2.01, 11.492], [3.751, 3.068, 22.571], [6.758, 8.435, 19.186], [6.229, 6.624, 15.003], [8.951, 8.314, 24.525], [8.181, 10.197, 16.7], [10.248, 3.063, 24.153], [2.337, 8.315, 23.052], [5.0, 3.063, 24.155], [6.472, 10.063, 22.763], [1.63, 5.105, 15.205], [8.728, 6.675, 15.75], [9.0, 6.562, 22.567], [9.422, 10.08, 20.443], [8.951, 1.316, 24.525], [10.248, 6.562, 24.153], [10.249, 10.062, 24.154], [7.585, 1.313, 23.05], [1.23, 4.765, 19.146], [7.097, 8.474, 17.084], [3.925, 3.251, 20.486], [5.086, 5.022, 20.242], [9.0, 10.062, 22.568], [3.702, 8.316, 24.528], [6.693, 4.59, 18.968], [10.484, 6.305, 18.749], [3.702, 4.82, 24.529], [2.336, 4.816, 23.054], [3.804, 6.598, 20.485], [6.842, 1.12, 17.446], [0.892, 4.814, 24.575], [3.702, 1.316, 24.528], [8.952, 4.815, 24.526], [1.223, 6.565, 22.764], [7.557, 6.551, 19.093], [9.002, 3.064, 22.567], [6.145, 8.312, 24.573], [7.809, 4.689, 20.824], [6.473, 3.063, 22.764], [10.367, 4.801, 20.767], [4.999, 10.062, 24.154], [1.409, 1.338, 19.251], [10.286, 8.267, 20.503], [6.144, 1.313, 24.576], [5.677, 0.004, 19.636], [1.222, 3.064, 22.766], [1.223, 10.065, 22.765], [7.586, 4.813, 23.05], [8.072, 10.041, 18.867], [2.335, 1.315, 23.054], [9.257, 6.523, 20.375], [2.621, 8.29, 20.934], [7.585, 8.314, 23.05], [3.825, 9.908, 20.413], [2.565, 4.873, 20.921], [2.92, 1.308, 20.904], [3.751, 10.065, 22.57], [4.999, 6.563, 24.153], [6.472, 6.563, 22.763], [3.751, 6.566, 22.569], [2.642, 3.092, 19.088], [5.606, 2.559, 19.568], [0.894, 8.314, 24.577], [5.025, 8.14, 20.128], [0.014, 1.365, 20.847], [9.28, 3.054, 20.446], [7.935, 2.978, 18.872], [1.033, 6.984, 15.811], [0.894, 1.313, 24.577], [1.971, 4.77, 17.131], [6.144, 4.812, 24.575], [2.712, 10.183, 18.879], [7.791, 8.407, 20.911], [10.032, 8.514, 13.983], [1.133, 8.347, 18.604], [10.411, 5.428, 13.69], [6.728, 6.677, 16.498], [0.12, 10.36, 18.852], [7.967, 9.961, 14.705], [8.588, 4.393, 14.899], [3.154, 2.635, 12.934], [6.801, 1.319, 19.153], [10.03, 7.714, 15.552], [5.218, 6.778, 17.548], [4.418, 1.416, 13.269], [3.567, 5.805, 15.57], [3.778, 5.58, 17.234], [2.836, 6.398, 18.737], [0.252, 3.528, 15.516], [2.714, 3.686, 14.164], [0.138, 3.063, 18.905], [1.559, 1.625, 17.128], [0.548, 1.849, 15.874], [9.872, 8.922, 16.731], [9.545, 1.193, 16.229], [7.173, 5.016, 16.948], [3.672, 3.466, 11.704], [7.87, 1.289, 20.781]]}, "structure_after_r2SCAN": {"cell_angstrom": [10.5, 10.5, 30.0], "elements": "O Si O Si O O O O O O Si O Si O O O O Si O Si O O O Si O O Si O O O O Si Si Si O O Si O Si O O O O O O O Si Si Si O Si O Si Si O Si O O O O Si O Si Si O O O O O O Si O O Hf O O Hf Hf Hf Hf O Hf O O Hf O Hf Hf Hf Hf O Hf O O O Hf O O Hf Hf O O O O O O O O O O O Hf Hf O O O O O Hf O Hf Hf O Hf Hf O O O Hf O O O O O O O Hf O O O O O O O O Ca O V O O Ca V V V O O O V O O O O O V O O O O O", "tags": "0111001110100100101001000110011000001110001100011101000001111011111110112112122221121222211112211221122221221212112122212112111222211211111212111111111111111111111111111", "positions_angstrom": [[3.092, 1.121, 7.789], [1.142, 0.53, 13.003], [5.358, 5.825, 9.951], [7.057, 8.77, 11.378], [2.183, 6.984, 5.997], [3.866, 6.94, 8.038], [1.88, 2.345, 9.631], [8.513, 9.064, 11.969], [2.083, 9.905, 12.36], [9.058, 6.115, 8.707], [2.911, 9.837, 10.953], [5.565, 9.463, 7.63], [1.804, 0.98, 8.754], [10.492, 6.388, 10.875], [3.583, 2.873, 5.975], [0.832, 9.074, 6.636], [8.121, 3.084, 13.231], [8.568, 6.41, 7.196], [1.913, 10.187, 9.724], [7.041, 9.083, 8.192], [3.903, 4.361, 8.272], [10.073, 0.343, 12.891], [1.005, 6.893, 8.309], [4.42, 4.039, 6.757], [9.868, 6.897, 6.307], [6.766, 7.219, 11.681], [5.384, 0.807, 11.872], [9.535, 0.22, 5.628], [8.294, 2.97, 8.257], [9.955, 2.215, 10.426], [3.373, 8.302, 10.929], [8.001, 0.454, 6.161], [0.483, 0.132, 6.363], [3.167, 1.306, 6.184], [6.786, 10.088, 5.423], [8.024, 4.979, 6.574], [3.113, 6.834, 11.556], [8.097, 3.931, 10.64], [9.146, 3.371, 9.571], [7.524, 7.674, 7.438], [7.779, 2.079, 5.982], [0.487, 0.898, 7.809], [7.045, 8.994, 9.779], [6.262, 4.593, 12.183], [7.997, 10.326, 7.69], [5.934, 3.531, 6.964], [3.774, 6.914, 6.394], [7.267, 3.325, 11.938], [0.922, 2.788, 10.839], [1.586, 1.873, 12.119], [7.532, 3.424, 6.906], [4.421, 6.368, 12.333], [3.947, 5.738, 9.145], [5.308, 9.598, 6.033], [4.627, 8.132, 5.682], [0.841, 7.464, 6.785], [4.285, 0.281, 5.616], [4.134, 0.408, 10.864], [6.083, 9.862, 12.098], [1.597, 0.938, 14.481], [9.146, 9.581, 13.346], [4.343, 5.45, 5.93], [0.033, 5.971, 9.301], [5.766, 5.96, 11.534], [10.509, 4.305, 9.227], [1.915, 6.559, 12.593], [1.019, 4.176, 11.63], [2.78, 5.897, 10.246], [4.94, 4.24, 17.452], [1.712, 0.873, 5.551], [0.606, 5.645, 12.206], [6.416, 1.972, 11.425], [4.036, 3.036, 22.432], [7.028, 8.425, 19.064], [6.489, 6.564, 14.881], [9.236, 8.283, 24.386], [8.369, 10.176, 16.549], [10.533, 3.032, 24.014], [2.622, 8.284, 22.913], [5.285, 3.032, 24.016], [6.757, 10.032, 22.624], [1.832, 5.099, 15.116], [8.952, 6.621, 15.707], [9.286, 6.531, 22.428], [9.698, 10.048, 20.301], [9.236, 1.285, 24.386], [10.533, 6.531, 24.014], [10.534, 10.031, 24.015], [7.87, 1.282, 22.91], [1.491, 4.722, 19.016], [7.308, 8.448, 16.96], [4.191, 3.218, 20.349], [5.348, 4.995, 20.088], [9.285, 10.031, 22.429], [3.987, 8.285, 24.39], [6.957, 4.553, 18.859], [10.744, 6.266, 18.601], [3.987, 4.789, 24.39], [2.621, 4.785, 22.914], [4.061, 6.567, 20.348], [7.037, 1.077, 17.311], [1.177, 4.782, 24.436], [3.987, 1.285, 24.389], [9.237, 4.784, 24.387], [1.508, 6.534, 22.625], [7.818, 6.53, 18.942], [9.287, 3.032, 22.428], [6.43, 8.281, 24.434], [8.082, 4.659, 20.67], [6.758, 3.032, 22.625], [10.635, 4.768, 20.627], [5.284, 10.031, 24.015], [1.687, 1.301, 19.124], [10.554, 8.23, 20.352], [6.429, 1.282, 24.437], [5.956, -0.025, 19.535], [1.508, 3.032, 22.627], [1.508, 10.034, 22.626], [7.871, 4.782, 22.911], [8.34, 10.042, 18.713], [2.62, 1.283, 22.915], [9.526, 6.493, 20.224], [2.898, 8.255, 20.788], [7.87, 8.283, 22.911], [4.104, 9.878, 20.274], [2.835, 4.848, 20.784], [3.191, 1.278, 20.764], [4.036, 10.033, 22.431], [5.284, 6.531, 24.014], [6.757, 6.532, 22.624], [4.036, 6.535, 22.43], [2.913, 3.071, 18.954], [5.874, 2.536, 19.451], [1.179, 8.282, 24.438], [5.284, 8.098, 19.947], [0.291, 1.337, 20.71], [9.556, 3.015, 20.306], [8.192, 2.923, 18.729], [1.263, 6.985, 15.731], [1.179, 1.281, 24.438], [2.202, 4.725, 16.996], [6.429, 4.781, 24.436], [3.004, 10.156, 18.744], [8.066, 8.388, 20.765], [10.197, 8.428, 13.847], [1.417, 8.315, 18.47], [10.514, 5.432, 13.679], [6.971, 6.643, 16.383], [0.41, 10.316, 18.725], [8.162, 9.932, 14.562], [8.754, 4.326, 14.883], [3.3, 2.613, 12.824], [7.074, 1.294, 19.018], [10.24, 7.666, 15.442], [5.444, 6.73, 17.384], [4.547, 1.395, 13.177], [3.768, 5.768, 15.418], [4.025, 5.549, 17.089], [3.101, 6.346, 18.593], [0.461, 3.49, 15.419], [2.884, 3.671, 14.047], [0.396, 3.029, 18.764], [1.825, 1.609, 17.017], [0.758, 1.828, 15.809], [10.065, 8.907, 16.574], [9.758, 1.162, 16.175], [7.387, 4.966, 16.842], [3.779, 3.428, 11.566], [8.137, 1.253, 20.644]]}, "run_times": ["melt and quench of 2 cells with the learned potential PET-MAD, 64 runs (169 atoms): 3,159 to 12,857 s each on 4 vCPUs (AMD EPYC, Intel Xeon).", "r²SCAN relaxation, 128 runs (169 atoms): 112 to 1,063 s each on 16 vCPUs (AMD EPYC, Intel Xeon).", "HSE06 single point, 4 runs (169 atoms): 953 to 1,256 s each on 16 vCPUs (AMD EPYC, Intel Xeon)."]}